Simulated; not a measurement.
{"defect": "a vacancy of O", "passivant": "S", "place": "1.1 Å into the amorphous Al₂O₃ from interface 1, β-Ga₂O₃(-201) under amorphous Al₂O₃", "stack": "amorphous Al₂O₃ on β-Ga₂O₃(-201)", "series": ["the passivants of one O vacancy (at O253, a vacancy of O) in a stack of amorphous Al₂O₃ on β-Ga₂O₃(-201), by the passivant"], "model": "The clean cell has 270 atoms and is 10.6 × 10.6 Å in the plane. It repeats 14 Å of β-Ga₂O₃ and 11 Å of amorphous Al₂O₃, with no vacuum. The periodic stack has 14 Å of β-Ga₂O₃(-201), at its own lattice, and 11 Å of amorphous Al₂O₃, with two abrupt interfaces and no hydrogen. The glass was melted and quenched between the crystal's faces, with springs to keep the crystal whole, on the learned potential NEP89, and then annealed on the learned potential PET-MAD, while a restraint kept the layers from polarising along the normal. This one was chosen from 8 that r²SCAN relaxed, by their energies, gaps, built-in fields and odd coordinations. r²SCAN aged it by keeping whichever of 350 local disturbances lowered it, and relaxed its atoms and its period. It keeps a mean in-plane tension of 4 GPa, the interfaces' own included. It is one model of many possible local structures. The Al₂O₃ has partly ordered, following the crystal, with its O in five planes, so it is no true glass, though its band edges are taken as the glass's.", "method": "Plane-wave PAW DFT in our DFT code, with waves that fade out about a cutoff of 510 eV and end at 561, the one k-point (¼, ¼, ¼) and 0.01 eV of Gaussian smearing. The meta-GGA r²SCAN and the screened hybrid HSE06 each relaxed all the atoms, at a fixed lattice. The learned potential PET-MAD, which knows no charge, relaxed 52 starts of the bare defect and 50 with the passivant, and proposed their forms. Rough neutral single points, and then the relaxed states' orbitals, suggested which charges could be stable with the Fermi level between about 0.0 and 5.8 eV on HSE06's scale below. No charge past ±4 was tried, nor past ±2 in a cell that differs from the clean one only by an O atom or an added H. This case is an exception, as its search went on to +6. r²SCAN relaxed the likeliest forms, and any that were built by rule, with the charge +2, +1 or 0 when bare and +6, +5, +4, +3, +2, +1 or 0 with the passivant. In each charge that the bare defect or the passivated one held, it also relaxed any new form among the lowest two that another learned potential found from those forms and 32 or more distortions. For the bare and the passivated defect that search had two rounds, whose starts and forms are counted together, repeats included. The second had more and other distortions, and handed up to twice as many forms to r²SCAN. In the end, in the model of the images, one Gaussian and its dipole were replaced, unless that gave a lower energy, by three Gaussian charges of either sign, at the defect's centre and 4 Å above and below it, which add up to its own and are fitted to the far atoms' potential. The forms were then ranked again. HSE06 relaxed the lowest of them, and further starts. Each charge's lowest state was then solved again with a free spin and a search for lower electronic states. A charge counts only if it stays at the defect, and its periodic images are removed by this study's own solution of Komsa and Pasquarello's model for layered dielectrics. The single points are only of the charges that HSE06 holds. So small a cell can't show a shallow level. A layer's band edges are calculated apart, in the same functional on a k-mesh, and lined up by the potential at its inner atoms. They are the bulk material's, and lack a thin layer's confinement, though a monolayer's are those of the lone sheet. A crystal's have r²SCAN's shift from spin–orbit coupling, which nothing else has, and a glass's lie in the tails of its bands. No energy has vibrations or temperature.", "known_errors": "Against 10 measured activation energies of H₂'s reaction with dangling bonds and of the H's loss, with zero-point terms, HSE06 was 0.35 eV off on average (16% of their size). That missed our marks, but beat predicting no change between like cases. The others' mean misses were: HISS 0.36 eV (17%), r²SCAN 0.39 eV (18%). At the Si and Ge of a channel, its barriers counted from H₂ in the gas were on average 0.33 eV too low (21%), and its energies to free an H atom 0.48 eV too high (18%). Some of the measured barriers count from H₂ dissolved in the oxide, which could move that first error by 0.1 eV (6%) either way. Those are all in Si, SiGe, SiC or SiO₂, and no other material's, passivant's or step's energy was checked. r²SCAN's anharmonic X–H stretches were on average 2.6% from 12 measured ones, some of them on free surfaces. That failed our check, as it did no better between like cases than predicting no change. Against 10 measured levels of dangling bonds at Si and SiC under SiO₂, HSE06 was 0.58 eV off on average (28% of the gap). That failed our check, as it did no better between like cases than predicting no change. On Si its +1/0 levels were on average 0.31 eV too low (28%), and its 0/−1 levels 0.13 eV too high (12%). On SiC those of a C adatom over a second-layer C, which may not be the measured centre, were 2.01 eV too high (62%). Against 46 measured levels of main-group defects in bulk crystals, placed in the middle of such stacks' channels, HSE06 gave a value for 43, and was 0.13 eV off on average (7% of the gap). That missed our marks, but beat predicting no change between like cases. Against 24 measured levels of transition metals placed likewise, HSE06 was 0.18 eV off on average (13% of the gap). That passed our check. Against 9 measured levels in insulators, which are less surely assigned, HSE06 gave a value for 7, and was 0.54 eV off on average (8% of the insulator's calculated gap), mostly too low. That missed our marks, but beat predicting no change between like cases. Against 36 measured valence offsets at insulators, HSE06 was 0.73 eV off on average (36% of their size), mostly too low. That missed our marks, but beat predicting no change between like cases. HSE06's isotropic hyperfine couplings were a median of 22% from 9 measured ones. That missed our marks, but beat predicting no change between like cases. This stack's HSE06 barrier for holes from β-Ga₂O₃ into amorphous Al₂O₃, as a mean over its interfaces, is 0.77 eV (14% of the latter layer's calculated gap) under the median of 3 laboratories' measurements, which span 0.8 eV. A 4×4 k-mesh moved r²SCAN's formation energies of seven defects by up to 0.03 eV (about 1%) in a stack on Si that is 12 Å wide, and a Si vacancy's by 0.18 eV (about 5%) in one of 11 Å. The search for forms had one round unless the method says two, and it can miss a lower one, above all in a glass. After one round, a harder search put some charge over 0.1 eV lower in r²SCAN in 18 of 70 random defects, by 0.55 eV on average (19% of those formation energies) and up to 1.3. After two, a third round did so in 8 of 50 others, by 0.47 eV on average (23% of those formation energies) and up to 1.0. A state with fewer than two unpaired electrons had our DFT code's light search for lower electronic states, and its standard one lowered none of 180 such states. In 139 defects, VASP's r²SCAN levels on the same structures differed by 0.02 eV on average (0.8% of the first layer's HSE06 gap). In 73 cases drawn at random, a wider search from another seed found a passivated form over 0.1 eV lower in r²SCAN for 21, by up to 3.44 eV (74% of its binding energy). In 69 cases, VASP's r²SCAN binding energy on the same structures differed by 0.03 eV on average (0.5%).", "notes": ["In HSE06's charge +6 the passivant has left the vacancy's neighbours, and bonds only to O221, O125 and O121. That charge's energies and levels are those of the open vacancy with the passivant beside it.", "In HSE06's charge +5 the passivant has left the vacancy's neighbours, and bonds only to O125 and O221. That charge's energies and levels are those of the open vacancy with the passivant beside it.", "In HSE06 the valence band of amorphous Al₂O₃ reaches into the gap of β-Ga₂O₃, to 0.68 eV, so a level or a Fermi level under that lies in that band.", "Bare: No vacancy was annealed. An ionic glass can close up around an ionised one, so charge +2 may reach lower forms, which would raise its levels. In two bulk cells of amorphous IGZO, anneals gained 0.5 to 0.9 eV, though much of that may have been the glass's own ageing.", "Bare: The defect may have further levels in its own layer's wider gap, since a charge whose orbital lies in the bands of β-Ga₂O₃ can't be kept on it here.", "With the passivant: In HSE06 these atoms have left their sites in the clean stack, by up to 2.7 Å: in charge +6 and +5, Al153 and Al161; in charge +4, +3 and +2, Al161. The energies and levels of such a charge include that rearrangement.", "With the passivant: In HSE06's charge +6 and +5 the stack has rebonded well beyond the defect, and an atom over 5 Å away has moved by over 1 Å. Its energy and levels include that rearrangement.", "With the passivant: The defect may have further levels in its own layer's wider gap, since a charge whose orbital lies in the bands of β-Ga₂O₃ can't be kept on it here.", "With the passivant: A level within about 1 eV of an edge of amorphous Al₂O₃ may be that of a carrier which the glass traps by itself, beside the defect.", "With the passivant: In charge +6 it lies 0.1 Å into the amorphous Al₂O₃ from interface 1, β-Ga₂O₃(-201) under amorphous Al₂O₃."], "conventions": "Edges, levels and orbitals count from each functional's own valence edge of β-Ga₂O₃, where that layer comes nearest to the bare defect. A built-in field makes that edge vary with depth, which moves any energy that changes the charge. A binding energy is what it takes to remove the passivant, and a reaction energy is negative where passivation gives energy off. A solid element has its r²SCAN structure, a dense k-mesh, and no spin unless it's Cr, Mn, Fe, Co or Ni. An energy at an edge or at mid-gap has the Fermi level there in β-Ga₂O₃, and each defect in its lowest held charge. Atoms keep their numbers in the clean stack, added ones follow those, and z runs across the layers. Each near atom is at its periodic image nearest the defect, so a bond may cross the cell's edge. An IAO charge is an atom's charge in our DFT code's intrinsic atomic orbitals.", "band_edges_eV": {"HSE06": {"β-Ga₂O₃": {"valence": 0.0, "conduction": 4.19}, "amorphous Al₂O₃": {"valence": 0.68, "conduction": 6.12}}, "HISS": {"β-Ga₂O₃": {"valence": 0.0, "conduction": 5.35}, "amorphous Al₂O₃": {"valence": 0.74, "conduction": 7.25}}, "TASK": {"β-Ga₂O₃": {"valence": 0.0, "conduction": 4.22}, "amorphous Al₂O₃": {"valence": 0.73, "conduction": 6.85}}, "r²SCAN": {"β-Ga₂O₃": {"valence": 0.0, "conduction": 3.02}, "amorphous Al₂O₃": {"valence": 0.67, "conduction": 5.04}}, "G₀W₀ from HSE06, in the bulk crystal, on HSE06's scale, with no like correction to the defect's levels": {"known_error": "G₀W₀'s edges aren't shown to be better than the hybrids'. It has no vertex terms or vibrations, its gap of Si is 1.41 eV, or 26% over the 1.12 measured at room temperature, and a start from r²SCAN made seven crystals' gaps 6 to 15% narrower.", "β-Ga₂O₃": {"valence": -1.09, "conduction": 4.38}}}, "binding_energy_eV": {"against a free S atom": {"with both in charge +2": {"HSE06": 2.17, "HISS": 2.19, "r²SCAN": 2.22}, "with both in charge +1": {"HSE06": 3.45, "HISS": 3.5, "r²SCAN": 3.74}, "with both in charge 0": {"HSE06": 5.14, "HISS": 5.43, "r²SCAN": 5.35}, "at the valence edge": {"HSE06": 8.67, "HISS": 11.65, "r²SCAN": 4.84}, "at mid-gap": {"HSE06": 2.23, "HISS": 2.19, "r²SCAN": 3.02}, "at the conduction edge": {"HSE06": 5.14, "HISS": 5.43, "r²SCAN": 5.35}}}, "reaction_energy_at_mid-gap_eV": {"exchanging atoms with orthorhombic S₈": {"HISS": 0.5}, "from H₂S, giving off H₂": {"HISS": 1.0}}, "effect on the gap of β-Ga₂O₃": {"bare, it has a deep level in the gap; with the passivant, it has a deep level in the gap, but in charge +6 the passivant has left the vacancy, though the search didn't reach charge +8, which may be lower": ["HSE06", "HISS", "TASK", "r²SCAN"]}, "lowest_held_charges_as_the_Fermi_level_rises_through_that_gap": {"bare": {"HSE06": ["+2", "0"], "HISS": ["+2", "0"], "TASK": ["+2", "0"], "r²SCAN": ["+2", "0"]}, "passivated": {"HSE06": ["+6", "+2", "0"], "HISS": ["+6", "+2", "0"], "TASK": ["+6", "+4", "+2", "0"], "r²SCAN": ["+6", "+2", "0"]}}, "charge_transition_levels_eV": {"bare": {"+2/+1, which are never the lowest together in HSE06": {"HSE06": 3.79, "HISS": 4.53, "TASK": 3.33, "r²SCAN": 2.83}, "+2/0": {"HSE06": 3.55, "HISS": 4.32, "TASK": 3.05, "r²SCAN": 2.68}, "+1/0, which are never the lowest together in HSE06": {"HSE06": 3.32, "HISS": 4.12, "TASK": 2.77, "r²SCAN": 2.52}}, "passivated": {"+6/+5, which are never the lowest together in HSE06": {"HSE06": 2.64, "HISS": 3.64, "TASK": 1.09, "r²SCAN": 1.48}, "+6/+2": {"HSE06": 1.63, "HISS": 2.36, "TASK": 0.54, "r²SCAN": 0.65}, "+5/+4, which are never the lowest together in HSE06": {"HSE06": 0.7, "HISS": 1.29, "TASK": -0.24, "r²SCAN": -0.15}, "+4/+3, which are never the lowest together in HSE06": {"HSE06": 2.24, "HISS": 3.0, "TASK": 1.18, "r²SCAN": 1.14}, "+3/+2, which are never the lowest together in HSE06": {"HSE06": 0.92, "HISS": 1.52, "TASK": 0.14, "r²SCAN": 0.14}, "+2/+1, which are never the lowest together in HSE06": {"HSE06": 2.51, "HISS": 3.22, "TASK": 1.47, "r²SCAN": 1.31}, "+2/0": {"HSE06": 2.07, "HISS": 2.7, "TASK": 1.16, "r²SCAN": 1.11}, "+1/0, which are never the lowest together in HSE06": {"HSE06": 1.62, "HISS": 2.19, "TASK": 0.85, "r²SCAN": 0.91}}}, "agreement_of_the_functionals": {"spread_of_the_binding_energy_at_mid-gap": "0.83 eV, or 37% of HSE06's binding energy", "all_give_the_reaction_with_the_elements_one_sign": false}, "bare_at_mid-gap_in_HSE06": [{"charge": "+2", "net_spin_moment_mu_B": 0, "atoms": [{"atom": "Al161", "bonds_angstrom": {"O221": 1.735, "O125": 1.75, "O256": 1.785, "O136": 2.0}, "bond_angles_degrees": [87.0, 95.9, 105.4, 110.5, 127.8, 131.5], "iao_charge": 1.33, "iao_charge_in_the_clean_stack": 1.34}, {"atom": "Al153", "bonds_angstrom": {"O255": 1.762, "O201": 1.804, "O121": 1.816, "O211": 1.877}, "bond_angles_degrees": [93.5, 102.1, 102.7, 108.8, 111.3, 136.4], "iao_charge": 1.34, "iao_charge_in_the_clean_stack": 1.34}, {"atom": "Al181", "bonds_angstrom": {"O210": 1.821, "O240": 1.826, "O250": 1.839, "O211": 1.86}, "bond_angles_degrees": [85.6, 89.3, 100.3, 104.8, 125.4, 139.7], "iao_charge": 1.35, "iao_charge_in_the_clean_stack": 1.28}, {"atom": "Al152", "bonds_angstrom": {"O255": 1.813, "O261": 1.813, "O266": 1.827, "O217": 1.906, "O233": 2.037}, "iao_charge": 1.31, "iao_charge_in_the_clean_stack": 1.26}, {"atom": "O211", "bonds_angstrom": {"Al181": 1.86, "Al153": 1.877, "Al162": 2.033}, "bond_angles_degrees": [108.6, 120.3, 131.0], "iao_charge": -0.86, "iao_charge_in_the_clean_stack": -0.87}], "distances_across_the_defect_angstrom": {"Al153–Al181": 3.4, "Al161–Al153": 3.91, "Al161–Al181": 4.2}, "new_bonds_angstrom": {"O136–Al161": 2.0, "Al153–O211": 1.88}, "broken_bonds_angstrom": {"Al152–O211": 2.93}, "largest_move_of_a_host_atom_angstrom": {"within 5 Å": 1.31, "beyond": 0.15}, "included_correction_for_periodic_images_eV": 0.35}], "passivated_in_HSE06": [{"charge": "+6", "net_spin_moment_mu_B": 0, "atoms": [{"atom": "S271", "bonds_angstrom": {"O221": 1.507, "O125": 1.53, "O121": 1.578}, "bond_angles_degrees": [99.8, 103.5, 108.9], "iao_charge": 1.76}, {"atom": "Ga46", "bonds_angstrom": {"O106": 1.827, "O103": 1.847, "O111": 1.945, "O144": 1.986, "O125": 2.157}, "iao_charge": 1.13, "iao_charge_in_the_clean_stack": 1.12}, {"atom": "O121", "bonds_angstrom": {"S271": 1.578, "Al153": 1.857}, "bond_angles_degrees": [133.4], "iao_charge": -0.8, "iao_charge_in_the_clean_stack": -0.8}, {"atom": "Ga47", "bonds_angstrom": {"O105": 1.84, "O103": 1.909, "O145": 1.929, "O129": 1.943, "O112": 2.013}, "iao_charge": 1.13, "iao_charge_in_the_clean_stack": 1.12}, {"atom": "Ga48", "bonds_angstrom": {"O109": 1.852, "O150": 1.898, "O105": 1.903, "O114": 1.952, "O130": 2.09}, "iao_charge": 1.16, "iao_charge_in_the_clean_stack": 1.12}, {"atom": "O129", "bonds_angstrom": {"Al153": 1.849, "Ga47": 1.943, "Ga54": 1.958}, "bond_angles_degrees": [101.5, 106.6, 107.7], "iao_charge": -0.8, "iao_charge_in_the_clean_stack": -0.79}, {"atom": "Ga50", "bonds_angstrom": {"O101": 1.846, "O106": 1.901, "O143": 1.919, "O120": 1.961, "O126": 2.062}, "iao_charge": 1.15, "iao_charge_in_the_clean_stack": 1.12}, {"atom": "O125", "bonds_angstrom": {"S271": 1.53, "Ga46": 2.157, "Ga52": 2.279}, "bond_angles_degrees": [96.6, 102.5, 122.4], "iao_charge": -0.75, "iao_charge_in_the_clean_stack": -0.79}], "new_bonds_angstrom": {"O121–S271": 1.58, "O125–S271": 1.53, "O129–Al153": 1.85, "O132–Al153": 1.96, "Al161–O200": 1.76, "Al161–O246": 1.71, "Al161–O264": 1.82, "Al171–O217": 1.73, "Al186–O248": 1.92, "Al191–O240": 1.97, "O221–S271": 1.51}, "broken_bonds_angstrom": {"Ga46–O121": 2.61, "Ga47–O121": 3.01, "Ga48–O129": 2.78, "Ga50–O125": 2.54, "Ga53–O121": 2.66, "O125–Al161": 4.36, "O129–Al171": 2.96, "Al152–O217": 2.92, "Al152–O266": 2.54, "Al161–O221": 3.39, "Al173–O248": 2.8, "Al179–O261": 2.7, "Al181–O233": 2.62, "Al183–O246": 3.13, "Al191–O200": 2.72, "Al193–O221": 3.83, "Al193–O264": 2.7}, "largest_move_of_a_host_atom_angstrom": {"within 5 Å": 2.72, "beyond": 1.12}, "included_correction_for_periodic_images_eV": 3.13}, {"charge": "+5", "net_spin_moment_mu_B": 1, "atoms": [{"atom": "S271", "bonds_angstrom": {"O125": 1.489, "O221": 1.613}, "bond_angles_degrees": [104.2], "iao_charge": 1.32}, {"atom": "Ga48", "bonds_angstrom": {"O109": 1.893, "O105": 1.902, "O150": 1.911, "O114": 1.959, "O130": 2.099}, "iao_charge": 1.16, "iao_charge_in_the_clean_stack": 1.12}, {"atom": "O129", "bonds_angstrom": {"Al153": 1.905, "Ga54": 1.939, "Ga47": 2.014}, "bond_angles_degrees": [91.5, 100.1, 101.9], "iao_charge": -0.81, "iao_charge_in_the_clean_stack": -0.79}, {"atom": "Ga50", "bonds_angstrom": {"O101": 1.856, "O143": 1.913, "O106": 1.921, "O120": 1.966, "O126": 2.116}, "iao_charge": 1.14, "iao_charge_in_the_clean_stack": 1.12}, {"atom": "O125", "bonds_angstrom": {"S271": 1.489}, "iao_charge": -0.67, "iao_charge_in_the_clean_stack": -0.79}, {"atom": "Ga52", "bonds_angstrom": {"O92": 1.86, "O136": 1.928, "O131": 1.937, "O120": 2.021, "O111": 2.098}, "iao_charge": 1.13, "iao_charge_in_the_clean_stack": 1.12}, {"atom": "Al161", "bonds_angstrom": {"O256": 1.709, "O246": 1.73, "O250": 1.811, "O221": 1.867}, "bond_angles_degrees": [94.6, 99.1, 105.5, 115.4, 120.6, 123.2], "iao_charge": 1.31, "iao_charge_in_the_clean_stack": 1.34}, {"atom": "Al171", "bonds_angstrom": {"O255": 1.745, "O268": 1.751, "O217": 1.763, "O224": 1.78}, "bond_angles_degrees": [90.5, 99.5, 104.1, 116.0, 117.4, 128.0], "iao_charge": 1.34, "iao_charge_in_the_clean_stack": 1.35}], "new_bonds_angstrom": {"O125–S271": 1.49, "O129–Al153": 1.91, "O132–Al153": 1.93, "Al161–O246": 1.73, "Al161–O250": 1.81, "Al171–O217": 1.76, "Al186–O248": 1.96, "O221–S271": 1.61}, "broken_bonds_angstrom": {"Ga48–O129": 2.5, "Ga50–O125": 2.47, "Ga52–O125": 2.35, "O125–Al161": 3.48, "O129–Al171": 2.81, "Al152–O217": 2.69, "Al173–O248": 2.73, "Al179–O261": 2.42, "Al183–O246": 2.89, "Al193–O221": 3.46}, "largest_move_of_a_host_atom_angstrom": {"within 5 Å": 1.79, "beyond": 1.02}, "hirshfeld_spins": {"S271": 0.51, "O125": 0.17, "O121": 0.09, "O221": 0.08}, "hyperfine_couplings_MHz": [{"atom": "S271", "isotope": "S-33", "isotropic": 57.0, "principal_values": [-17.1, -9.7, 197.7]}, {"atom": "O125", "isotope": "O-17", "isotropic": -19.2, "principal_values": [-84.4, 12.8, 13.9]}, {"atom": "O121", "isotope": "O-17", "isotropic": -37.1, "principal_values": [-70.4, -20.6, -20.4]}, {"atom": "O221", "isotope": "O-17", "isotropic": -9.0, "principal_values": [-35.1, 3.0, 5.2]}], "localised_orbitals": [{"eV": 1.45, "spin": "down", "filling": 0.0, "share_on_the_near_atoms": 0.93, "largest_shares": {"S271": 0.51, "O125": 0.16, "O121": 0.09, "O221": 0.08}}], "included_correction_for_periodic_images_eV": 2.4}, {"charge": "+4", "net_spin_moment_mu_B": 0, "atoms": [{"atom": "S271", "bonds_angstrom": {"O125": 1.562, "O221": 1.665, "Al153": 2.639}, "bond_angles_degrees": [100.6, 103.9, 110.6], "iao_charge": 0.96}, {"atom": "Ga50", "bonds_angstrom": {"O101": 1.875, "O143": 1.916, "O106": 1.931, "O120": 1.968, "O126": 2.122}, "iao_charge": 1.14, "iao_charge_in_the_clean_stack": 1.12}, {"atom": "O125", "bonds_angstrom": {"S271": 1.562, "Ga52": 2.236, "Ga46": 2.251}, "bond_angles_degrees": [92.5, 102.9, 127.2], "iao_charge": -0.72, "iao_charge_in_the_clean_stack": -0.79}, {"atom": "Al161", "bonds_angstrom": {"O256": 1.719, "O246": 1.763, "O250": 1.791, "O221": 1.829}, "bond_angles_degrees": [96.2, 98.9, 110.4, 111.0, 116.5, 125.1], "iao_charge": 1.29, "iao_charge_in_the_clean_stack": 1.34}, {"atom": "Al183", "bonds_angstrom": {"O234": 1.753, "O243": 1.783, "O202": 1.829, "O200": 1.864}, "bond_angles_degrees": [89.1, 90.4, 99.3, 106.0, 111.7, 152.9], "iao_charge": 1.33, "iao_charge_in_the_clean_stack": 1.3}, {"atom": "O246", "bonds_angstrom": {"Al161": 1.763, "Al163": 1.827, "Al193": 2.039}, "bond_angles_degrees": [100.5, 117.1, 119.1], "iao_charge": -0.86, "iao_charge_in_the_clean_stack": -0.88}, {"atom": "Al191", "bonds_angstrom": {"O244": 1.768, "O263": 1.798, "O200": 1.804, "O256": 1.858}, "bond_angles_degrees": [83.8, 90.3, 102.0, 103.5, 127.0, 157.7], "iao_charge": 1.37, "iao_charge_in_the_clean_stack": 1.32}, {"atom": "O250", "bonds_angstrom": {"Al161": 1.791, "Al166": 1.852, "Al181": 1.97}, "bond_angles_degrees": [113.2, 113.6, 121.5], "iao_charge": -0.85, "iao_charge_in_the_clean_stack": -0.89}], "new_bonds_angstrom": {"O125–S271": 1.56, "O132–Al153": 2.03, "Al153–S271": 2.64, "Al161–O246": 1.76, "Al161–O250": 1.79, "O221–S271": 1.66}, "broken_bonds_angstrom": {"Ga50–O125": 2.45, "O125–Al161": 3.48, "Al183–O246": 2.74, "Al191–O250": 2.57, "Al193–O221": 3.26}, "largest_move_of_a_host_atom_angstrom": {"within 5 Å": 1.76, "beyond": 0.44}, "localised_orbitals": [{"eV": 4.79, "spin": "both", "filling": 0.0, "share_on_the_near_atoms": 0.55, "largest_shares": {"S271": 0.22, "O221": 0.09, "O125": 0.04, "Al161": 0.04}}], "included_correction_for_periodic_images_eV": 1.38}, {"charge": "+3", "net_spin_moment_mu_B": 1, "atoms": [{"atom": "S271", "bonds_angstrom": {"O125": 1.544, "Al153": 2.349, "Al161": 2.491}, "bond_angles_degrees": [109.6, 113.1, 125.8], "iao_charge": 0.67}, {"atom": "Ga50", "bonds_angstrom": {"O101": 1.874, "O143": 1.903, "O106": 1.932, "O120": 1.964, "O126": 2.112}, "iao_charge": 1.14, "iao_charge_in_the_clean_stack": 1.12}, {"atom": "O125", "bonds_angstrom": {"S271": 1.544, "Ga46": 2.224}, "bond_angles_degrees": [106.5], "iao_charge": -0.67, "iao_charge_in_the_clean_stack": -0.79}, {"atom": "Ga52", "bonds_angstrom": {"O92": 1.871, "O136": 1.922, "O131": 1.928, "O120": 2.045, "O111": 2.047}, "iao_charge": 1.13, "iao_charge_in_the_clean_stack": 1.12}, {"atom": "Al161", "bonds_angstrom": {"O256": 1.751, "O246": 1.812, "O221": 1.832, "O250": 1.891, "S271": 2.491}, "iao_charge": 1.21, "iao_charge_in_the_clean_stack": 1.34}, {"atom": "Al191", "bonds_angstrom": {"O244": 1.784, "O200": 1.786, "O263": 1.807, "O256": 1.845}, "bond_angles_degrees": [83.3, 90.3, 102.6, 103.0, 124.1, 159.1], "iao_charge": 1.37, "iao_charge_in_the_clean_stack": 1.32}, {"atom": "O250", "bonds_angstrom": {"Al166": 1.849, "Al161": 1.891, "Al181": 1.928}, "bond_angles_degrees": [110.2, 117.1, 122.7], "iao_charge": -0.85, "iao_charge_in_the_clean_stack": -0.89}, {"atom": "Al193", "bonds_angstrom": {"O266": 1.885, "O264": 1.897, "O232": 1.906, "O221": 1.932, "O261": 1.982}, "iao_charge": 1.3, "iao_charge_in_the_clean_stack": 1.28}], "new_bonds_angstrom": {"O125–S271": 1.54, "Al153–S271": 2.35, "Al161–O246": 1.81, "Al161–O250": 1.89, "Al161–S271": 2.49}, "broken_bonds_angstrom": {"Ga50–O125": 2.47, "Ga52–O125": 2.43, "O125–Al161": 3.41, "Al191–O250": 2.58, "Al193–O246": 2.44}, "largest_move_of_a_host_atom_angstrom": {"within 5 Å": 1.77, "beyond": 0.27}, "hirshfeld_spins": {"S271": 0.53, "O125": 0.16, "O221": 0.09}, "hyperfine_couplings_MHz": [{"atom": "S271", "isotope": "S-33", "isotropic": 31.4, "principal_values": [-36.6, -34.0, 164.7]}, {"atom": "O125", "isotope": "O-17", "isotropic": -18.8, "principal_values": [-78.1, 10.1, 11.5]}, {"atom": "O221", "isotope": "O-17", "isotropic": -44.2, "principal_values": [-74.1, -29.4, -29.0]}, {"atom": "O144", "isotope": "O-17", "isotropic": -18.4, "principal_values": [-47.1, -4.1, -4.0]}], "localised_orbitals": [{"eV": -0.54, "spin": "up", "filling": 1.0, "share_on_the_near_atoms": 0.44, "largest_shares": {"S271": 0.2, "O144": 0.07, "O221": 0.06, "O125": 0.06}}, {"eV": 1.73, "spin": "down", "filling": 0.0, "share_on_the_near_atoms": 0.93, "largest_shares": {"S271": 0.52, "O125": 0.14, "O221": 0.08, "O144": 0.08}}, {"eV": 4.82, "spin": "up", "filling": 0.0, "share_on_the_near_atoms": 0.57, "largest_shares": {"S271": 0.25, "O125": 0.11, "O211": 0.05, "Al181": 0.04}}, {"eV": 4.99, "spin": "down", "filling": 0.0, "share_on_the_near_atoms": 0.52, "largest_shares": {"S271": 0.23, "O125": 0.1, "O211": 0.04}}], "included_correction_for_periodic_images_eV": 0.82}, {"charge": "+2", "net_spin_moment_mu_B": 0, "atoms": [{"atom": "S271", "bonds_angstrom": {"O125": 1.641, "Al153": 2.267, "Al161": 2.382, "Al181": 2.633}, "bond_angles_degrees": [80.7, 98.8, 105.1, 110.0, 127.0, 137.7], "iao_charge": 0.33}, {"atom": "Ga50", "bonds_angstrom": {"O143": 1.885, "O101": 1.892, "O106": 1.933, "O120": 1.966, "O126": 2.109}, "iao_charge": 1.14, "iao_charge_in_the_clean_stack": 1.12}, {"atom": "O125", "bonds_angstrom": {"S271": 1.641, "Ga46": 2.052}, "bond_angles_degrees": [110.1], "iao_charge": -0.71, "iao_charge_in_the_clean_stack": -0.79}, {"atom": "Ga52", "bonds_angstrom": {"O92": 1.899, "O136": 1.916, "O131": 1.921, "O111": 2.035, "O120": 2.061}, "iao_charge": 1.13, "iao_charge_in_the_clean_stack": 1.12}, {"atom": "Al161", "bonds_angstrom": {"O256": 1.755, "O221": 1.818, "O246": 1.851, "O250": 1.994, "S271": 2.382}, "iao_charge": 1.18, "iao_charge_in_the_clean_stack": 1.34}, {"atom": "Al193", "bonds_angstrom": {"O221": 1.848, "O266": 1.882, "O232": 1.916, "O264": 1.918, "O261": 1.972}, "iao_charge": 1.3, "iao_charge_in_the_clean_stack": 1.28}, {"atom": "O246", "bonds_angstrom": {"Al163": 1.799, "Al161": 1.851, "Al183": 2.009}, "bond_angles_degrees": [94.4, 116.2, 125.7], "iao_charge": -0.85, "iao_charge_in_the_clean_stack": -0.88}], "new_bonds_angstrom": {"O125–S271": 1.64, "Al153–S271": 2.27, "Al161–O246": 1.85, "Al161–O250": 1.99, "Al161–S271": 2.38, "Al181–S271": 2.63}, "broken_bonds_angstrom": {"Ga50–O125": 2.5, "Ga52–O125": 2.46, "O125–Al161": 3.32, "Al193–O246": 2.44}, "largest_move_of_a_host_atom_angstrom": {"within 5 Å": 1.67, "beyond": 0.22}, "localised_orbitals": [{"eV": 0.27, "spin": "both", "filling": 1.0, "share_on_the_near_atoms": 0.9, "largest_shares": {"S271": 0.45, "O125": 0.17, "O221": 0.07}}], "included_correction_for_periodic_images_eV": 0.36}, {"charge": "+1", "net_spin_moment_mu_B": 1, "atoms": [{"atom": "S271", "bonds_angstrom": {"Al161": 2.221, "Al153": 2.242, "Al181": 2.287}, "bond_angles_degrees": [112.2, 121.7, 125.4], "iao_charge": 0.02}], "new_bonds_angstrom": {"Al153–S271": 2.24, "Al161–S271": 2.22, "Al181–S271": 2.29}, "largest_move_of_a_host_atom_angstrom": {"within 5 Å": 0.46, "beyond": 0.14}, "hirshfeld_spins": {"S271": 0.62, "O144": 0.15}, "hyperfine_couplings_MHz": [{"atom": "S271", "isotope": "S-33", "isotropic": 43.4, "principal_values": [-33.0, -32.8, 195.8]}, {"atom": "O144", "isotope": "O-17", "isotropic": -57.3, "principal_values": [-110.3, -30.8, -30.7]}, {"atom": "O231", "isotope": "O-17", "isotropic": -12.1, "principal_values": [-29.4, -3.6, -3.4]}, {"atom": "O211", "isotope": "O-17", "isotropic": -7.7, "principal_values": [-18.9, -2.2, -2.1]}], "localised_orbitals": [{"eV": 2.32, "spin": "down", "filling": 0.0, "share_on_the_near_atoms": 0.95, "largest_shares": {"S271": 0.61, "O144": 0.14}}], "included_correction_for_periodic_images_eV": 0.08}, {"charge": "0", "net_spin_moment_mu_B": 0, "atoms": [{"atom": "S271", "bonds_angstrom": {"Al161": 2.16, "Al153": 2.168, "Al181": 2.217}, "bond_angles_degrees": [111.3, 120.2, 126.3], "iao_charge": -0.38}], "new_bonds_angstrom": {"Al153–S271": 2.17, "Al161–S271": 2.16, "Al175–O211": 2.03, "Al181–S271": 2.22}, "largest_move_of_a_host_atom_angstrom": {"within 5 Å": 0.36, "beyond": 0.14}, "localised_orbitals": [{"eV": 1.16, "spin": "both", "filling": 1.0, "share_on_the_near_atoms": 0.93, "largest_shares": {"S271": 0.58, "O231": 0.1}}], "included_correction_for_periodic_images_eV": 0.0, "near_atoms_angstrom": {"S271": [0.0, 0.0, 0.0], "Al161": [0.71, 1.88, -0.79], "Al153": [-1.91, -0.56, -0.87], "Al181": [1.39, -1.34, 1.09], "O211": [-0.47, -1.9, 2.0], "O250": [2.18, 0.17, 1.97], "O221": [-0.49, 2.91, 0.01], "Al165": [-2.04, 2.15, 0.62], "O201": [-2.96, 0.66, -0.09], "O144": [1.23, -1.32, -2.45], "O231": [-1.64, 1.4, 2.15], "O233": [0.65, -2.98, -0.05], "O125": [0.66, 1.58, -2.56], "O255": [-2.22, -2.18, -0.26], "O240": [2.91, -1.13, -0.03], "O121": [-1.63, -0.63, -2.62], "O256": [2.34, 2.13, -0.17]}}], "higher_forms_with_the_passivant": {"charge +6": {"r²SCAN": [{"eV_higher": 0.62, "net_spin_moment_mu_B": 0, "new_bonds_angstrom": {"O121–S271": 1.53, "O125–S271": 1.5, "O129–Al153": 1.86, "O132–Al153": 1.95, "Al161–O246": 1.73, "Al161–O250": 1.83, "Al171–O217": 1.75, "Al186–O248": 1.95, "O221–S271": 1.65}, "broken_bonds_angstrom": {"Ga46–O121": 2.8, "Ga47–O121": 3.05, "Ga48–O129": 2.73, "Ga50–O125": 2.49, "Ga52–O125": 2.34, "Ga53–O121": 2.74, "O125–Al161": 3.41, "O129–Al171": 2.98, "Al152–O217": 2.74, "Al173–O248": 2.73, "Al179–O261": 2.38, "Al183–O246": 2.99, "Al193–O221": 3.65}}, {"eV_higher": 0.97, "net_spin_moment_mu_B": 0, "new_bonds_angstrom": {"Ga60–O106": 2.03, "O125–S271": 1.48, "O132–Al153": 1.91, "Al161–O240": 1.97, "Al161–O246": 1.78, "Al161–O250": 1.79, "Al186–O248": 1.88, "O221–S271": 1.58, "O240–S271": 1.6}, "broken_bonds_angstrom": {"Ga50–O125": 2.52, "Ga52–O125": 2.4, "Ga60–O240": 3.51, "O125–Al161": 3.35, "Al152–O233": 2.46, "Al154–O240": 4.12, "Al173–O248": 2.93, "Al179–O261": 2.45, "Al181–O250": 2.87, "Al183–O246": 3.02, "Al193–O221": 3.18}}]}, "charge +4": {"HSE06": [{"eV_higher": 0.05, "net_spin_moment_mu_B": 0, "new_bonds_angstrom": {"O125–S271": 1.54, "Al153–S271": 2.4, "Al161–O246": 1.76, "Al161–O250": 1.78, "O221–S271": 1.66}, "broken_bonds_angstrom": {"Ga50–O125": 2.43, "O125–Al161": 3.54, "Al183–O246": 2.72, "Al191–O250": 2.69, "Al193–O221": 3.26}}, {"eV_higher": 0.11, "net_spin_moment_mu_B": 0, "new_bonds_angstrom": {"O125–S271": 1.59, "O129–Al153": 1.92, "O132–Al153": 1.95, "Al161–O246": 1.76, "Al161–O250": 1.84, "Al171–O217": 1.76, "Al186–O248": 1.98, "O221–S271": 1.68}, "broken_bonds_angstrom": {"Ga48–O129": 2.55, "O125–Al161": 3.45, "O129–Al171": 2.74, "Al152–O217": 2.75, "Al152–O266": 2.57, "Al173–O248": 2.72, "Al179–O261": 2.48, "Al183–O246": 2.87, "Al193–O221": 3.33}}], "r²SCAN": [{"eV_higher": 0.04, "net_spin_moment_mu_B": 0, "new_bonds_angstrom": {"O125–S271": 1.55, "Al153–S271": 2.4, "Al161–O246": 1.76, "Al161–O250": 1.79, "O221–S271": 1.68}, "broken_bonds_angstrom": {"Ga50–O125": 2.4, "O125–Al161": 3.54, "Al183–O246": 2.68, "Al191–O250": 2.65, "Al193–O221": 3.23}}, {"eV_higher": 0.17, "net_spin_moment_mu_B": 0, "new_bonds_angstrom": {"O125–S271": 1.6, "O129–Al153": 1.94, "O132–Al153": 1.95, "Al161–O246": 1.77, "Al161–O250": 1.84, "Al171–O217": 1.77, "Al186–O248": 1.98, "O221–S271": 1.7}, "broken_bonds_angstrom": {"Ga48–O129": 2.51, "O125–Al161": 3.45, "O129–Al171": 2.74, "Al152–O217": 2.72, "Al152–O266": 2.51, "Al173–O248": 2.73, "Al179–O261": 2.46, "Al183–O246": 2.83, "Al193–O221": 3.3}}, {"eV_higher": 0.68, "net_spin_moment_mu_B": 0, "new_bonds_angstrom": {"O125–S271": 1.56, "Al153–S271": 2.41, "Al161–O246": 1.75, "Al161–O264": 1.8, "O221–S271": 1.68}, "broken_bonds_angstrom": {"Ga50–O125": 2.47, "O125–Al161": 3.49, "Al152–O266": 2.33, "Al179–O261": 2.64, "Al181–O233": 2.53, "Al183–O246": 2.8, "Al193–O221": 3.41, "Al193–O264": 2.8}}]}, "charge +3": {"r²SCAN": [{"eV_higher": 0.7, "net_spin_moment_mu_B": 1, "new_bonds_angstrom": {"Al153–S271": 2.32, "Al161–O246": 1.77, "Al161–O250": 1.79, "Al181–S271": 2.68, "O221–S271": 1.74}, "broken_bonds_angstrom": {"O125–Al161": 3.88, "Al183–O246": 2.68, "Al191–O250": 2.66, "Al193–O221": 3.31}}]}, "charge +2": {"r²SCAN": [{"eV_higher": 0.46, "net_spin_moment_mu_B": 0, "new_bonds_angstrom": {"Al153–S271": 2.27, "Al161–S271": 2.32, "Al181–S271": 2.29, "O211–S271": 1.71}, "broken_bonds_angstrom": {"Al152–O211": 2.81, "Al181–O233": 2.56}}, {"eV_higher": 0.66, "net_spin_moment_mu_B": 0, "new_bonds_angstrom": {"O144–S271": 1.73, "Al153–S271": 2.32, "Al161–S271": 2.3, "Al181–S271": 2.32}}, {"eV_higher": 1.2, "net_spin_moment_mu_B": 0, "new_bonds_angstrom": {"O125–Al153": 1.74, "O125–Al165": 1.9, "O125–S271": 1.62, "Al161–O246": 1.84, "Al161–O250": 2.04, "Al161–S271": 2.27, "Al181–S271": 2.41}, "broken_bonds_angstrom": {"Ga46–O125": 3.61, "Ga50–O125": 4.79, "Ga52–O125": 3.78, "O125–Al161": 2.88, "Al193–O246": 2.46}}]}, "charge +1": {"r²SCAN": [{"eV_higher": 0.38, "net_spin_moment_mu_B": 1, "new_bonds_angstrom": {"Al153–S271": 2.24, "Al161–O246": 1.87, "Al161–O250": 2.05, "Al161–S271": 2.3, "Al181–S271": 2.37}, "broken_bonds_angstrom": {"O125–Al161": 3.66, "Al193–O246": 2.41}}]}, "charge 0": {"r²SCAN": [{"eV_higher": 0.73, "net_spin_moment_mu_B": 0, "new_bonds_angstrom": {"Al153–S271": 2.2, "Al161–O246": 1.92, "Al161–O250": 2.02, "Al161–S271": 2.24, "Al175–O211": 2.13, "Al181–S271": 2.22}, "broken_bonds_angstrom": {"O125–Al161": 3.69, "Al181–O250": 2.41}}]}}, "run_times": ["r²SCAN relaxation in our DFT code, 14 runs (269 to 270 atoms): 55 to 295 s each on 16 vCPUs (AMD EPYC, Intel Xeon, Intel Xeon 6975P-C).", "search of the defect's forms with the learned potential PET-MAD, 4 runs (269 to 270 atoms): 140 to 317 s each on 16 vCPUs (AMD EPYC, Intel Xeon).", "r²SCAN single point with a search for lower states in our DFT code, 4 runs (269 to 270 atoms): 108 to 523 s each on 16 vCPUs (AMD EPYC, Intel Xeon).", "r²SCAN rough single points on the proposed forms in our DFT code, 8 runs (269 to 270 atoms): 86 to 274 s each on 16 vCPUs (AMD EPYC, AMD EPYC 9755, Intel Xeon, Intel Xeon 6975P-C, Intel Xeon Platinum 8375C).", "relaxations with a learned potential, and not DFT, 16 runs (269 to 270 atoms): 8 to 22 s each on one shared H100.", "HSE06 relaxation in our DFT code, 4 runs (269 to 270 atoms): 278 to 616 s each on 16 vCPUs (AMD EPYC, Intel Xeon, Intel Xeon 6975P-C).", "HSE06 single point with a search for lower states in our DFT code, 4 runs (269 to 270 atoms): 558 to 1,312 s each on 32 vCPUs (AMD EPYC, Intel Xeon).", "r²SCAN relaxation in our DFT code, 45 runs (270 atoms): 11 to 27 s each on one H100.", "r²SCAN single point with a search for lower states in our DFT code, 9 runs (270 atoms): 12 to 22 s each on one H100.", "HSE06 relaxation in our DFT code, 9 runs (270 atoms): 16 to 42 s each on one H100.", "HSE06 single point with a search for lower states in our DFT code, 8 runs (270 atoms): 36 to 50 s each on one H100.", "HISS single point with a search for lower states in our DFT code, 4 runs (269 to 270 atoms): 734 to 2,542 s each on 32 vCPUs (AMD EPYC, AMD EPYC 9755, Intel Xeon).", "TASK single point with a search for lower states in our DFT code, 4 runs (269 to 270 atoms): 107 to 372 s each on 16 vCPUs (AMD EPYC, AMD EPYC 9755).", "HISS single point with a search for lower states in our DFT code, 7 runs (270 atoms): 55 to 72 s each on one H100.", "TASK single point with a search for lower states in our DFT code, 7 runs (270 atoms): 12 to 26 s each on one H100."]}